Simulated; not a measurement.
{"formula": "LaNiRhSbAs", "space_group": "P4/nmm", "property": "magnetic moments under pressure", "method": {"name": "r²SCAN, from cells of slightly less and more volume with the shape and atoms relaxed, at 0 K", "program": "dft", "known_error": "In our tests of r²SCAN on three strongly magnetic metals, the net moment's fall with pressure was within 12% of the measured one in two of them, but three times too small in YFe₂, and in 29 crystals whose d ln m/d ln V was 1 or more, another meta-GGA found no magnetic order in half, and typically differed by a factor of two in the rest."}, "notes": ["The values leave out spin–orbit coupling."], "caution": "Some of these results are doubtful; see the notes after them.", "values": {"log_moment_slope_with_log_volume": null, "hydrostatic_bulk_modulus_GPa": 118}, "structure": {"origin_choice": 2, "cell": {"a": 4.41, "c": 9.949}, "sites": [["La", "2c", 0.25, 0.25, 0.2683], ["Ni", "2c", 0.25, 0.25, 0.598], ["Rh", "2a", 0.75, 0.25, 0], ["Sb", "2c", 0.25, 0.25, 0.8547], ["As", "2b", 0.75, 0.25, 0.5]], "relaxed_in": "r²SCAN", "starting_structure": "a calculated one from the Open Quantum Materials Database"}, "ground_state": {"method": "r²SCAN", "program": "dft", "energy_above_hull_meV_per_atom": 0, "magnetic_order": "ferromagnetic", "kind_of_order_is_decided_in_this_method": false}, "notes_on_the_results": {"notes": ["With 2% less and more volume (steps of 0.02 in ln V), and the shape and atoms relaxed, in the same magnetic order, the pressure changes by +2.46 and −2.25 GPa, which is a bulk modulus of 118 GPa. Each 1% of volume changes a by 0.36% and c by 0.28%.", "The integral of the spin density's size, which is 0.07 μB per atom, changes by −25.26% when squeezed and by +13.53% when stretched. Those make no single slope, as where the spin state changes. The squeezed side alone gives a d ln m/d ln V of 12.63 and the stretched side 6.77, and neither counts as a result.", "The remaining notes are on the crystal's structure and ground state.", "The magnetic order is undecided, since the lowest states are too close to rank with confidence. DFT often gives a metal weak moments that the real one lacks, so this one's may not be real."]}, "run_times": {"this_property": ["r²SCAN relaxation in a fixed cell, 5 runs (10 atoms, 486 k-points, spin-polarised): from 15 s (2 steps) to 58 s (4 steps) on 16 vCPUs, summing to 3.8 min."]}}